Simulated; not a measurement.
{"formula": "TaMoO4", "space_group": "Cmmm", "property": "Bader charges", "method": {"name": "r²SCAN+U (U = 2.7 eV on Mo), with Bader's analysis of the density", "program": "our DFT code", "known_error": "In our tests on over 100 crystals, our DFT code's and VASP's mean charges of an element differed by 0.01 e in the median, and by about 0.3 e at most, in perchlorates, where our DFT code's match a calculation with all the electrons."}, "notes": ["A Bader charge is not an oxidation state: in a salt it's usually smaller, and in an alloy it also counts how the atoms share the space.", "Our own script averages the atoms' charges, and gives any maximum of the density on a bond between two like atoms of a non-metal or metalloid to those atoms.", "The values leave out spin–orbit coupling.", "The remaining notes are on the crystal's structure and ground state.", "The gap in r²SCAN+U may be too narrow, but a U on Mo or W can also open a gap in a crystal that is really a metal.", "r²SCAN+U can choose the wrong magnetic order, or give one to a crystal that really has none."], "caution": "The crystal's structure or ground state is in some doubt; see the notes after the results.", "structure": {"cell": {"a": 6.749, "b": 6.831, "c": 3.122}, "sites": [["Ta", "2a", 0, 0, 0], ["Mo", "2c", 0.5, 0, 0.5], ["O", "4g", 0.2895, 0, 0], ["O", "4j", 0, 0.1863, 0.5]], "relaxed_in": "r²SCAN+U (U = 2.7 eV on Mo)", "starting_structure": "a calculated one from the Alexandria database"}, "values": {"mean_charges_e": {"Ta": 3.04, "Mo": 2.05, "O": -1.27}, "mean_basin_volumes_Å3": {"Ta": 9.2, "Mo": 12.2, "O": 12.6}}, "ground_state": {"method": "r²SCAN+U", "program": "our DFT code", "energy_above_hull_meV_per_atom": 30, "magnetic_order": "antiferromagnetic"}, "notes_on_the_results": {"notes": ["The remaining notes are on the crystal's structure and ground state.", "The crystal lies 30 meV per atom above another structure of this formula, one from our own calculations in space group P-42_1m.", "A U works against bonds between atoms of Mo or W, and favours moments in their place: in our tests with r²SCAN, it removed the pairs of MoO₂'s measured structure, and took the real La₂Mo₂O₇ from 9 to 67 meV per atom above the hull. Here such atoms have moments and lie near enough to bond, so those moments, the structure and any gap may be false, and the crystal may seem more stable than it is."]}, "run_times": {"this_property": ["Our DFT code, r²SCAN+U single point with Bader charges (12 atoms, 256 k-points, spin-polarised): 28 s on 4 vCPUs (AMD EPYC)."]}}